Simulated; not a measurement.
{"formula": "Rb2HgTeO4", "space_group": "I-4", "property": "electric field gradients and quadrupole couplings", "method": {"name": "r²SCAN+rVV10", "program": "dft", "known_error": "These runs use's own PAW data, which differ from the ground state's."}, "notes": ["The gradients are for atoms at rest. Vzz is the tensor's principal value of largest size. A coupling is the size of eQVzz/h, for the isotope's tabulated quadrupole moment Q (Stone, IAEA, INDC(NDS)-0833, 2021). A site's number counts its element's sites in the structure's order.", "Spin–orbit coupling is left out, which can move the gradients at and beside Hg and Te. In our tests it moved some heavy elements' by next to nothing, and Bi's in Bi₂Se₃ by over half.", "We haven't compared a gradient at Hg with measurement, so the known error doesn't cover it.", "The remaining notes are on the crystal's structure and ground state.", "The gap in r²SCAN+rVV10 is typically 20 to 30% too narrow, by our tests."], "values": {"sites": {"Rb1": {"Vzz_1e21_V_per_m2": 8.23, "asymmetry": 0.0, "isotope": "87Rb", "quadrupole_coupling_size_MHz": 26.6, "highest_NQR_line_MHz": 13.3}, "Rb2": {"Vzz_1e21_V_per_m2": -8.73, "asymmetry": 0.0, "isotope": "87Rb", "quadrupole_coupling_size_MHz": 28.2, "highest_NQR_line_MHz": 14.1}, "Hg": {"Vzz_1e21_V_per_m2": 9.81, "asymmetry": 0.0, "Vzz_axis": "along c", "isotope": "201Hg", "quadrupole_coupling_size_MHz": 91.8, "highest_NQR_line_MHz": 45.9}, "Te": {"Vzz_1e21_V_per_m2": -2.07, "asymmetry": 0.0}, "O": {"Vzz_1e21_V_per_m2": 14.2, "asymmetry": 0.04, "isotope": "17O", "quadrupole_coupling_size_MHz": 8.82, "highest_NQR_line_MHz": 2.65}}}, "structure": {"cell": {"a": 7.31, "c": 7.339}, "sites": [["Rb", "2a", 0, 0, 0], ["Rb", "2c", 0, 0.5, 0.25], ["Hg", "2b", 0, 0, 0.5], ["Te", "2d", 0, 0.5, 0.75], ["O", "8g", 0.118, 0.3379, 0.8981]], "relaxed_in": "r²SCAN+rVV10", "starting_structure": "a calculated one from the Alexandria database"}, "ground_state": {"method": "r²SCAN+rVV10", "program": "dft", "energy_above_hull_meV_per_atom": 154, "magnetic_order": "none"}, "run_times": {"this_property": ["r²SCAN+rVV10 single point with electric field gradients (8 atoms, 192 k-points): 30 s on 4 vCPUs (Intel Xeon)."]}}